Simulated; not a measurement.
{"formula": "FeSe4O10", "space_group": "Pnc2", "property": "magnetic ground state among collinear orders", "method": {"name": "r²SCAN+U (U = 2.5 eV on Fe)", "program": "dft", "known_error": "On oxides and halides with a U in our tests, it told rightly whether a magnet has a net moment or is an antiferromagnet in 158 of 184, missed measured ordered moments by 0.3 μB on average, and gave an order to 10 of 11 that really have none. Its competing phases and elements may have used any of our builds. Put on one zero, their energies agreed within 0.13 meV per atom in nine of ten, but about one magnetic run in fifty ended in another state."}, "notes": ["The moments are spins alone, and a site's is that within a sphere whose radius is about 0.4 of its atom's shortest bond.", "A label such as O1 counts that element's sites, in the structure's order.", "In our tests on oxides, the gap in r²SCAN with a U missed measured ones by 0.5 eV on average, and was about as often too wide as too narrow."], "caution": "Some of these results are doubtful; see the notes after them.", "values": {"magnetic_order": "antiferromagnetic", "kind_of_order_is_decided_in_this_method": true, "net_moment_μB_per_formula_unit": 0.0, "site_moments_μB": {"Fe": [4.0, -4.0], "O1": [0.14, -0.14], "O3": [0.08, -0.08], "O5": [0.06, -0.06], "O6": [0.09, -0.09]}, "list_of_orders": [{"order": "the ground state's order (spins opposed in all of the Fe–Fe pairs at 5.93 Å, all at 6.22 Å and none at 6.89 Å)", "energy_meV_per_magnetic_atom": -24}, {"order": "spins opposed in all of the Fe–Fe pairs at 5.93 Å, half at 6.22 Å and none at 6.89 Å", "energy_meV_per_magnetic_atom": -16.5}, {"order": "spins opposed in none of the Fe–Fe pairs at 5.93 Å, all at 6.22 Å and none at 6.89 Å", "energy_meV_per_magnetic_atom": -15.3}, {"order": "spins opposed in all of the Fe–Fe pairs at 5.93 Å, none at 6.22 Å and none at 6.89 Å", "energy_meV_per_magnetic_atom": -7.5}, {"order": "parallel spins", "energy_meV_per_magnetic_atom": 0}]}, "structure": {"cell": {"a": 5.878, "b": 6.921, "c": 10.375}, "sites": [["Fe", "2a", 0, 0, 0], ["Se", "4c", 0.2256, 0.1481, 0.2945], ["Se", "4c", 0.2822, 0.6427, 0.1142], ["O", "2a", 0, 0, 0.3688], ["O", "2b", 0.5, 0, 0.5281], ["O", "4c", 0.1226, 0.1762, 0.1446], ["O", "4c", 0.1642, 0.142, 0.8626], ["O", "4c", 0.2669, 0.6779, 0.5062], ["O", "4c", 0.4196, 0.7357, 0.2394]], "relaxed_in": "r²SCAN+U (U = 2.5 eV on Fe)", "starting_structure": "a calculated one from the Materials Project"}, "ground_state": {"method": "r²SCAN+U", "program": "dft", "energy_above_hull_meV_per_atom": 98}, "notes_on_the_results": {"notes": ["By their coarse meshes of k-points, the list's energies can be several meV off.", "Spins are opposed in all of the Fe–Fe pairs at 5.88 Å and in all at 6.24 Å. The spins form alternating (102) layers, 3.9 Å apart.", "This is the lowest state found from nine collinear starts. The list's distances and energies, per Fe, are from rougher runs with fewer k-points, on the structure relaxed from parallel spins. With the two compared states relaxed and with the full k-points, this state lies 28 meV per Fe below parallel spins. The list leaves out further states, from −7.0 up.", "The electrons with a U may settle in several states, and this is the lowest that a search found in this cell. A run that starts from free atoms' orbitals, with high parallel spins, ends instead in a metal. That lies 3 meV per atom above the lowest state that a search of the orbitals finds, with both on a starting guess that a learned potential had relaxed and DFT hadn't."]}}